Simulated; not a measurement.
{"formula": "Y5BiP6", "space_group": "C2/m", "property": "relaxed structure and formation energy", "method": {"name": "r²SCAN", "program": "dft", "known_error": "On compounds other than oxides and halides in our tests, it missed measured formation enthalpies by 0.06 eV per atom and volumes by 1.6% on average. Its competing phases and elements may have used any of our builds. Put on one zero, their energies agreed within 0.13 meV per atom in nine of ten, but about one magnetic run in fifty ended in another state."}, "notes": ["A learned potential took the relaxation's first steps, and DFT finished it. No distortion of lower symmetry was looked for, except any that an order of spins or orbitals brings, so the crystal may be unstable against one.", "The hull is built from a list of measured and predicted phases of these elements, in the same method. Most of those were relaxed by a learned potential and then loosely by DFT, which in a few left the potential's cell as it was.", "In our tests the cohesive energies of 22 transition metals missed by 0.4 eV per atom on average, and a compound carries its elements' errors in proportion.", "Without spin–orbit coupling, which lowers free atoms of Tl, Pb, Bi and Po, the cohesive energy is too high.", "A label such as Y1 counts that element's sites, in the structure's order.", "The formation energy is relative to hcp Y (ferromagnetic in r²SCAN, unlike the real metal; the moments lower that metal by about 40 meV per Y atom), rhombohedral Bi and black P (measured enthalpies usually start from red P or else from white P, which lies higher).", "Our list of phases has no other structure of this formula, so none was compared.", "Without spin–orbit coupling, the gap in r²SCAN of a compound of Pb, Bi or Po can be far wider than the real one, as it is in PbTe and Bi₂Te₃."], "caution": "Some of these results are doubtful; see the notes after them.", "values": {"formation_energy_eV_per_atom": -1.496, "energy_above_hull_meV_per_atom": 68, "cohesive_energy_eV_per_atom": 5.1, "band_gap_eV": 0.07, "gap_is_direct": false, "least_direct_gap_eV": 0.95, "density_g_per_cm3": 4.97, "volume_Å3_per_atom": 23.39, "magnetic_order": "none", "formation_energy_with_spin_orbit_eV_per_atom": -1.469, "band_gap_with_spin_orbit_eV": 0.0, "states_at_fermi_level_with_spin_orbit_per_eV_per_atom": 0.003, "dimensions_of_bonding": 3, "is_polar": false, "nearest_neighbours_Å": {"Y–P": 2.81, "Bi–P": 2.9}, "neighbours": {"Y1": "6 P (2 at 2.81 and 4 at 2.87 Å) [YP₆ octahedron]", "Y2": "6 P (2 at 2.83, 2 at 2.85 and 2 at 2.87 Å) [YP₆ octahedron]", "Y3": "6 P (4 at 2.85 and 2 at 2.87 Å) [YP₆ octahedron]", "Bi": "6 P (4 at 2.90 and 2 at 2.91 Å) [BiP₆ octahedron]", "P1": "5 Y (1 at 2.81, 2 at 2.85 and 2 at 2.87 Å) and 1 Bi at 2.91 Å", "P2": "5 Y (1 at 2.83, 2 at 2.85 and 2 at 2.87 Å) and 1 Bi at 2.90 Å"}, "lowest_mixture_of_other_formulas": [{"formula": "YP", "space_group": "Fm-3m", "share_of_atoms": 0.792, "formation_energy_eV_per_atom": -1.872, "structure_is_from": "the Materials Project"}, {"formula": "YP5", "space_group": "P2_1/m", "share_of_atoms": 0.125, "formation_energy_eV_per_atom": -0.655, "structure_is_from": "the Materials Project"}, {"formula": "Bi", "share_of_atoms": 0.083}], "energy_above_that_mixture_meV_per_atom": 68}, "structure": {"cell": {"a": 7.006, "b": 12.138, "c": 7.002, "beta": 109.48}, "sites": [["Y", "2a", 0, 0, 0], ["Y", "4g", 0, 0.3345, 0], ["Y", "4h", 0, 0.1674, 0.5], ["Bi", "2d", 0, 0.5, 0.5], ["P", "4i", 0.246, 0, 0.7542], ["P", "8j", 0.2465, 0.1693, 0.2475]], "relaxed_in": "r²SCAN", "before_relaxation": {"source": "a calculated one from the Alexandria database", "space_group": "C2/m", "cell": {"a": 7.007, "b": 12.141, "c": 7.003, "beta": 109.48}, "sites": [["Y", "2a", 0, 0, 0], ["Y", "4g", 0, 0.3346, 0], ["Y", "4h", 0, 0.1674, 0.5], ["Bi", "2d", 0, 0.5, 0.5], ["P", "4i", 0.2454, 0, 0.7543], ["P", "8j", 0.246, 0.1696, 0.2472]]}}, "notes_on_the_results": {"notes": ["The values with spin–orbit coupling rest on a further run, with no atom moved. All the others leave it out. In our tests on four compounds of Pb, formation energies lay 0.12 eV per atom below measured enthalpies on average without the coupling, and 0.03 below with it. The states at the Fermi level that it has with the coupling are averaged over about 0.1 eV, and the mesh of k-points doesn't resolve so few.", "With a gap as narrow as this crystal's, r²SCAN can put the wrong valley lowest, as it does in Ge.", "Through their 6 P, Y1 and Y2 each share edges with 10 Y and 2 Bi, and corners with 4 Y (Y–P–Y 178°) and 2 Bi. Through its 6 P, Y3 shares edges with 9 Y and 3 Bi, and corners with 6 Y (Y–P–Y 178°). Through its 6 P, Bi shares edges with 12 Y, and corners with 6 Y.", "No lower state came from starting with parallel spins.", "The band gap is indirect, from Γ to the zone-boundary point k = (0, 1, 0). The least direct gap lies at the zone-boundary point k = (0.5, 0.5, −0.5). Here k is in the reciprocal axes of the conventional cell.", "With spin–orbit coupling any gap is at most 0.04 eV."]}, "run_times": {"relaxation_and_ground_state": ["The learned potential PET-MAD, first guess at the structure, which DFT may not use (12 atoms): 10 s on 4 vCPUs (AMD EPYC).", "r²SCAN single point, 3 runs (12 atoms): from 12 s (5×5×5 k-mesh, light settings) to 17 s (96 k-points) on 4 vCPUs (AMD EPYC), summing to 42 s.", "r²SCAN single point, 4 runs (12 atoms): from 6 s (288 k-points) to 9 s (5×5×5 k-mesh, spin-polarised, light settings) on 16 vCPUs (AMD EPYC), summing to 31 s.", "r²SCAN relaxation (12 atoms, 135 k-points, 4 steps): 15 s on 16 vCPUs (AMD EPYC).", "r²SCAN single point with band energies, 2 runs (12 atoms, 192 k-points): 7 s (bands at 32 k-points) and 13 s (bands at 222 k-points) on 16 vCPUs (AMD EPYC).", "r²SCAN+SOC single point with band energies (12 atoms, 96 k-points, bands at 11 k-points): 8 s on 16 vCPUs (AMD EPYC).", "r²SCAN+SOC single point with density of states (12 atoms, 4×4×4 k-mesh, 8×8×8 k-mesh for the density of states): 1.9 min on 16 vCPUs (AMD EPYC).", "Together these used 54 vCPU-minutes."]}}